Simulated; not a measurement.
{"formula": "Cr3Ni12Zn", "space_group": "P4/mmm", "property": "relaxed structure and formation energy", "method": {"name": "r²SCAN", "program": "dft", "known_error": "On magnetic metals in our tests, it missed measured formation enthalpies by 0.08 eV per atom and volumes by 2% on average. Its competing phases and elements may have used any of our builds. Put on one zero, their energies agreed within 0.13 meV per atom in nine of ten, but about one magnetic run in fifty ended in another state."}, "notes": ["A learned potential took the relaxation's first steps, and DFT finished it. No distortion of lower symmetry was looked for, except any that an order of spins or orbitals brings, so the crystal may be unstable against one.", "The hull is built from a list of measured and predicted phases of these elements, in the same method. Most of those were relaxed by a learned potential and then loosely by DFT, which in a few left the potential's cell as it was.", "In our tests the cohesive energies of 22 transition metals missed by 0.4 eV per atom on average, and a compound carries its elements' errors in proportion.", "The states at the Fermi level are averaged over about 0.1 eV.", "A label such as Cr1 counts that element's sites, in the structure's order.", "The formation energy is relative to antiferromagnetic bcc Cr, ferromagnetic fcc Ni and hcp Zn.", "Our list of phases has no other structure of this formula, so none was compared.", "r²SCAN puts the magnetic metals Cr, Fe and Co too low in energy beside many of their compounds, so one that has been made can seem unstable, most of all where that element is among its competing phases. In our tests, the formation energies of CoSb, Co₂P, Zr₂Co, HfCo₂, FeGe, FeSi and Cr₃Si lay about 0.1 to 0.2 eV per atom above measured ones, but those of Pt's alloys with Cr or Fe (CrPt₃, FePt, FePt₃ and Fe₃Pt) lay about as far below.", "r²SCAN can give a metal moments that are too large, or that the real one lacks, and can choose the wrong order."], "structure": {"cell": {"a": 3.526, "c": 14.116}, "sites": [["Cr", "1a", 0, 0, 0], ["Cr", "2g", 0, 0, 0.2504], ["Ni", "1c", 0.5, 0.5, 0], ["Ni", "1d", 0.5, 0.5, 0.5], ["Ni", "2h", 0.5, 0.5, 0.2506], ["Ni", "4i", 0, 0.5, 0.1257], ["Ni", "4i", 0, 0.5, 0.3746], ["Zn", "1b", 0, 0, 0.5]], "relaxed_in": "r²SCAN", "before_relaxation": {"source": "a calculated one from the Alexandria database", "space_group": "P4/mmm", "cell": {"a": 3.55, "c": 14.235}, "sites": [["Cr", "1a", 0, 0, 0], ["Cr", "2g", 0, 0, 0.2509], ["Ni", "1c", 0.5, 0.5, 0], ["Ni", "1d", 0.5, 0.5, 0.5], ["Ni", "2h", 0.5, 0.5, 0.2486], ["Ni", "4i", 0, 0.5, 0.1252], ["Ni", "4i", 0, 0.5, 0.3712], ["Zn", "1b", 0, 0, 0.5]]}}, "values": {"formation_energy_eV_per_atom": -0.017, "energy_above_hull_meV_per_atom": 15, "cohesive_energy_eV_per_atom": 4.25, "band_gap_eV": 0.0, "states_at_fermi_level_per_eV_per_atom": 0.94, "unenhanced_sommerfeld_coefficient_mJ_per_K2_per_mol_of_atoms": 2.22, "density_g_per_cm3": 8.76, "volume_Å3_per_atom": 10.97, "magnetic_order": "ferrimagnetic", "kind_of_order_is_decided_in_this_method": true, "net_moment_μB_per_formula_unit": 4.99, "dimensions_of_bonding": 3, "is_polar": false, "nearest_neighbours_Å": {"Ni–Ni": 2.48, "Cr–Ni": 2.49, "Ni–Zn": 2.49}, "neighbours": {"Cr1 and Cr2": "12 Ni at 2.49 to 2.50 Å [cuboctahedron]", "Ni1, Ni3 and Ni4": "4 Cr at 2.49 to 2.50 Å and 8 Ni at 2.48 to 2.50 Å [cuboctahedron]", "Ni2": "4 Zn at 2.49 Å and 8 Ni at 2.50 Å [cuboctahedron]", "Ni5": "8 Ni (2 at 2.48, 4 at 2.49 and 2 at 2.50 Å), 2 Cr at 2.49 Å and 2 Zn at 2.50 Å [cuboctahedron]", "Zn": "12 Ni (4 at 2.49 and 8 at 2.50 Å) [cuboctahedron]"}, "shortest_distances_of_other_pairs_Å": {"Cr–Zn": 3.52, "Cr–Cr": 3.53, "Zn–Zn": 3.53}, "lowest_mixture_of_other_formulas": [{"formula": "Ni", "share_of_atoms": 0.688}, {"formula": "Cr", "share_of_atoms": 0.188}, {"formula": "NiZn", "space_group": "P4/mmm", "share_of_atoms": 0.125, "formation_energy_eV_per_atom": -0.254, "structure_is_from": "the Materials Project"}], "energy_above_that_mixture_meV_per_atom": 15}, "notes_on_the_results": {"notes": ["The relaxed crystal is itself among the listed phases, one from Alexandria."]}, "run_times": {"relaxation_and_ground_state": ["The learned potential PET-OMat, first guess at the structure, which DFT may not use (16 atoms): 9 s on 4 vCPUs (Intel Xeon).", "r²SCAN single point, 12 runs: from 18 s (16 atoms, 196 k-points, light settings) to 3.2 min (32 atoms, 128 k-points, spin-polarised, light settings) on 4 vCPUs (Intel Xeon), summing to 15 min.", "r²SCAN single point, 7 runs (32 atoms, spin-polarised): from 24 s (100 k-points, light settings) to 3.7 min (784 k-points) on 16 vCPUs, summing to 12 min.", "r²SCAN single point (16 atoms, 1,176 k-points, spin-polarised): 4 s on one H100 GPU.", "r²SCAN relaxation (16 atoms, 256 k-points, spin-polarised, 7 steps): 28 s on 16 vCPUs (AMD EPYC).", "r²SCAN relaxation (16 atoms, 256 k-points, spin-polarised, 4 steps): 38 s on 4 vCPUs (AMD EPYC 9R45).", "r²SCAN single point (32 atoms, 128 k-points, spin-polarised, light settings): 61 s on 16 vCPUs (AMD EPYC).", "r²SCAN single point with band energies (16 atoms, 1,568 k-points, bands at 141 k-points, spin-polarised): 75 s on 16 vCPUs (Intel Xeon).", "Together these used 4.9 vCPU-hours and 4 s of an H100."]}}